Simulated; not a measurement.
{"material": "P-6m2 WC(10-10) on Imm2 Cu₂GeTe₃(010)", "family": "joints between two conductors", "design": {"substrate": "Cu2GeTe3", "film": "WC", "fit": 1}, "method": "One abrupt interface between two stoichiometric slabs in vacuum, at 0 K, with the film strained to the substrate. Indices are on the axes of each space group's standard setting. Each crystal was relaxed beforehand in r²SCAN+rVV10 in VASP. The learned potential PET-MAD ranked its faces and endings, and with D3 chose the arrangement, and but for magnetic metals and some other magnets set the film's thinning and inner displacements and each slab's far face, which DFT holds as they are. r²SCAN+rVV10 in our DFT code (PAW, 480 eV, dipole correction) relaxed up to 6 Å on each side of the interface, and the same atoms of each slab alone, for up to three pairs of endings. The values are those of the pair with the highest work of separation less the cost of its two cuts, which is the potential's less what the bare slabs gain in DFT.", "check_against_measurements": {"summary": "The works were compared with published values for 30 pairs. The 6 pairs of solid elements, whose values rest on estimated surface energies, were 0.27 J/m² off (root mean square), but the 24 of a metal on a carbide, nitride or boride, mostly measured as liquid drops and then raised by 28% (the median by which the solid metals' calculated surface energies exceed their liquids' measured surface tensions), were 1.3 J/m² too high on average, and their differences hardly beat predicting none (1.15 against 1.26 J/m²). The work functions of 41 faces, nearly all of elements, were 0.31 eV off, and 0.11 eV too low on average. Works between other compounds, and the distance, are unchecked. About a fifth of the library was added after this comparison: most of its magnets, ordered alloys and semimetals, every crystal of over 24 atoms, and those with Pr, Nd or a noble gas.", "properties": {"work of separation": {"bar": "missed, with an error in a change of 1.18 J/m², against a bar of 0.45 and 1.44 for predicting no change", "least_change_taken_as_resolved": "1.45 J/m²"}, "contact potential": {"bar": "missed, with an error in a change of 0.41 eV, against a bar of 0.30 and 0.82 for predicting no change", "least_change_taken_as_resolved": "0.45 eV"}}}, "warnings": ["Nothing tests how far the two crystals would react in time, or whether this interface could be grown. Other faces, endings or oxygen contents can give very different values."], "substrate": {"formula": "Cu2GeTe3", "space_group": "Imm2", "lattice_lengths_A": [4.28, 12.592, 5.886], "face": "(010)", "cells_in_the_ending": 1, "outer_planes_before_relaxing": "CuTe, GeTe at 2.2 Å", "on_the_relaxed_bare_face": "each element's outermost atom lies at a depth of 0.0 Å for Te, 0.7 Å for Cu and 2.3 Å for Ge", "bare_work_function_eV": 4.63}, "film": {"formula": "WC", "space_group": "P-6m2", "lattice_lengths_A": [2.905, 2.905, 2.833], "face": "(10-10)", "cells_in_the_ending": 1, "outer_planes_before_relaxing": "C, W at 0.8 Å, C at 2.5 Å", "on_the_relaxed_bare_face": "each element's outermost atom lies at a depth of 0.0 Å for C and 0.6 Å for W", "note": "The lattice lengths are the unstrained crystal's, and the bare levels the strained film's.", "bare_work_function_eV": 5.43}, "fit": "6 cells of WC(10-10) on 2 of Cu₂GeTe₃(010), with [1-210] along [001], in 50.4 Å² and 84 atoms; the film is strained by +1.3% and +0.7% in the plane and −0.5% along its normal", "values": {"work_of_separation_J_per_m2": 1.43, "shortest_distance_across_A": 2.01, "contact_potential_eV": 0.8}, "standard_errors": {}, "definitions": {"work_of_separation_J_per_m2": "The energy to part the interface into two relaxed slabs, with the film still strained.", "shortest_distance_across_A": "The shortest distance between an atom of the substrate and one of the film.", "contact_potential_eV": "The film's work function less the substrate's, on the bare faces that join."}, "search": ["the learned potential PET-MAD, with D3's dispersion, relaxed 32 placings, and has a work of separation of 1.13 J/m² for this one", "Cu₂GeTe₃ ends, before relaxing and in one cell of its face, in CuTe, GeTe at 2.2 Å", "WC ends, before relaxing and in one cell of its face, in C, W at 0.8 Å, C at 2.5 Å"], "other_endings": [], "bonding": "shortest distance across 2.01 Å (C–Cu, the film's atom first); contacts within 1.17 times their covalent radii and 0.7 Å of both atoms' shortest: C–Cu 6.0 per nm² at 2.01–2.11 Å, C–Te 4.0 per nm² at 2.16 Å, W–Cu 4.0 per nm² at 2.64–2.79 Å", "structure": {"cell_A": [[0.0, 5.886, 0.0], [-8.56, 0.0, 0.0], [0.0, 0.0, 38.4]], "symbols": "Te Cu Ge Te Cu Te Te Cu Ge Te Cu Te Te Cu Ge Te Cu Te Te Cu Ge Te Cu Te W C W C W C W C W C W C W C W C W C W C W C W C W C W C W C W C W C W C W C W C W C W C W C W C W C W C W C W C W C W C", "substrate_atoms": 24, "positions_from_the_learned_potential_A": [[-2.15, 4.37, 7.59], [-4.28, 5.49, 8.27], [-2.14, 3.13, 9.84], [-4.28, 1.5, 9.89], [-4.28, 0.02, 11.97], [-2.14, 4.54, 12.04], [-4.3, 1.59, 13.98], [-2.13, 2.91, 14.04], [-4.35, 0.11, 16.11], [-2.13, 4.51, 16.1], [-2.06, 4.03, 18.56], [-0.25, 1.89, 18.05], [-6.43, 4.37, 7.59], [-0.0, 5.49, 8.27], [-6.42, 3.13, 9.84], [-0.0, 1.5, 9.89], [-8.56, 0.02, 11.97], [-6.42, 4.54, 12.04], [-8.52, 1.6, 13.97], [-6.41, 3.0, 14.09], [-8.47, 0.11, 16.09], [-6.41, 4.28, 16.3], [-6.39, 2.7, 18.54], [-3.96, 1.9, 18.05], [-4.96, 5.68, 30.81], [-6.38, 1.26, 30.11], [-4.96, 1.26, 28.4], [-6.38, 5.68, 27.56], [-4.95, 5.68, 25.89], [-6.38, 1.26, 25.06], [-4.95, 1.26, 23.38], [-6.38, 5.67, 22.56], [-4.97, 5.65, 20.86], [-6.38, 1.24, 20.23], [-4.96, 2.73, 30.81], [-6.38, 4.21, 30.11], [-4.96, 4.21, 28.4], [-6.38, 2.74, 27.56], [-4.95, 2.74, 25.89], [-6.38, 4.21, 25.06], [-4.95, 4.2, 23.38], [-6.38, 2.73, 22.57], [-4.97, 2.74, 20.88], [-6.38, 4.19, 20.2], [-7.81, 5.68, 30.81], [-0.68, 1.26, 30.11], [-7.81, 1.26, 28.4], [-0.68, 5.68, 27.56], [-7.81, 5.68, 25.89], [-0.67, 1.26, 25.06], [-7.81, 1.26, 23.38], [-0.67, 5.68, 22.55], [-7.78, 5.65, 20.86], [-0.65, 1.25, 20.1], [-7.81, 2.73, 30.81], [-0.68, 4.21, 30.11], [-7.81, 4.21, 28.4], [-0.68, 2.74, 27.56], [-7.81, 2.74, 25.89], [-0.67, 4.21, 25.06], [-7.81, 4.21, 23.38], [-0.68, 2.73, 22.56], [-7.78, 2.74, 20.89], [-0.7, 4.21, 20.18], [-2.1, 5.68, 30.81], [-3.53, 1.26, 30.11], [-2.1, 1.26, 28.4], [-3.53, 5.68, 27.56], [-2.1, 5.68, 25.89], [-3.53, 1.26, 25.06], [-2.1, 1.26, 23.38], [-3.53, 5.68, 22.55], [-2.1, 5.65, 20.85], [-3.55, 1.25, 20.1], [-2.1, 2.73, 30.81], [-3.53, 4.21, 30.11], [-2.1, 4.21, 28.4], [-3.53, 2.74, 27.56], [-2.1, 2.74, 25.89], [-3.53, 4.21, 25.06], [-2.1, 4.21, 23.38], [-3.52, 2.73, 22.56], [-2.1, 2.75, 20.89], [-3.5, 4.21, 20.19]], "relaxed_positions_A": [[-2.15, 4.37, 7.59], [-4.28, 5.49, 8.27], [-2.14, 3.13, 9.84], [-4.28, 1.5, 9.89], [-4.28, 0.02, 11.97], [-2.14, 4.54, 12.04], [-4.26, 1.56, 13.98], [-2.13, 2.93, 14.05], [-4.35, 0.15, 16.19], [-2.12, 4.53, 16.09], [-2.11, 4.0, 18.61], [-0.24, 2.07, 18.16], [-6.43, 4.37, 7.59], [-0.0, 5.49, 8.27], [-6.42, 3.13, 9.84], [-0.0, 1.5, 9.89], [-8.56, 0.02, 11.97], [-6.42, 4.54, 12.04], [-8.55, 1.57, 13.98], [-6.41, 2.88, 13.96], [-8.46, 0.15, 16.19], [-6.4, 4.2, 16.15], [-6.39, 3.11, 18.51], [-3.97, 2.07, 18.16], [-4.96, 5.66, 30.81], [-6.39, 1.25, 30.11], [-4.96, 1.25, 28.4], [-6.39, 5.67, 27.55], [-4.96, 5.67, 25.89], [-6.38, 1.25, 25.06], [-4.96, 1.25, 23.39], [-6.38, 5.66, 22.57], [-4.98, 5.66, 20.87], [-6.39, 1.24, 20.31], [-4.96, 2.72, 30.81], [-6.39, 4.19, 30.11], [-4.96, 4.19, 28.4], [-6.39, 2.72, 27.55], [-4.96, 2.72, 25.89], [-6.38, 4.2, 25.06], [-4.96, 4.2, 23.39], [-6.38, 2.73, 22.59], [-4.98, 2.73, 20.91], [-6.38, 4.19, 20.2], [-7.81, 5.66, 30.81], [-0.68, 1.25, 30.11], [-7.81, 1.25, 28.4], [-0.68, 5.67, 27.55], [-7.81, 5.67, 25.89], [-0.68, 1.25, 25.06], [-7.81, 1.25, 23.39], [-0.68, 5.67, 22.54], [-7.79, 5.66, 20.86], [-0.65, 1.26, 20.12], [-7.81, 2.72, 30.81], [-0.68, 4.19, 30.11], [-7.81, 4.19, 28.4], [-0.68, 2.72, 27.55], [-7.81, 2.72, 25.89], [-0.68, 4.2, 25.06], [-7.81, 4.2, 23.39], [-0.68, 2.72, 22.57], [-7.79, 2.73, 20.9], [-0.72, 4.2, 20.17], [-2.11, 5.66, 30.81], [-3.54, 1.25, 30.11], [-2.11, 1.25, 28.4], [-3.54, 5.67, 27.55], [-2.1, 5.67, 25.89], [-3.53, 1.25, 25.06], [-2.1, 1.25, 23.39], [-3.53, 5.67, 22.54], [-2.1, 5.65, 20.86], [-3.56, 1.26, 20.12], [-2.11, 2.72, 30.81], [-3.54, 4.19, 30.11], [-2.11, 4.19, 28.4], [-3.54, 2.72, 27.55], [-2.1, 2.72, 25.89], [-3.53, 4.2, 25.06], [-2.1, 4.2, 23.38], [-3.53, 2.72, 22.57], [-2.1, 2.73, 20.92], [-3.49, 4.2, 20.18]], "largest_force_eV_per_A": 0.057}, "run_times": ["structure search with the learned potential PET-MAD and D3 (84 atoms): 137 s on 16 vCPUs (AMD EPYC).", "r²SCAN+rVV10 relaxation of a slab in our DFT code, 3 runs (24 to 84 atoms): 52 to 328 s each on 16 vCPUs (Intel Xeon).", "r²SCAN+rVV10 single point of a slab in our DFT code, 3 runs (24 to 84 atoms): 39 to 282 s each on 16 vCPUs (Intel Xeon)."]}